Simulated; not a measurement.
{"formula": "ZnMoF5", "space_group": "C2/c", "property": "altermagnetism and spin splitting", "method": {"name": "r²SCAN+U (U = 2.7 eV on Mo)", "program": "dft", "known_error": "Its classing of a given order agreed with a second analysis for all 137 antiferromagnets in our tests, and r²SCAN overstated the largest splitting by 40% in the one metal that we set against photoemission (Yang et al., arXiv:2405.12575)."}, "notes": ["These values belong to the calculated collinear order, which may well not be the real one, and another order would have others.", "In the calculated order, spins are opposed in all of the Mo–Mo pairs at 3.83 Å and in none at 5.36 Å. The real crystal's pattern can be another.", "The remaining notes are on the crystal's structure and ground state.", "The gap in r²SCAN+U may be too narrow, but a U on Mo or W can also open a gap in a crystal that is really a metal.", "r²SCAN+U can choose the wrong magnetic order, or give one to a crystal that really has none."], "caution": "Some of these results are doubtful; see the notes after them.", "structure": {"cell": {"a": 8.568, "b": 6.447, "c": 7.668, "beta": 115.16}, "sites": [["Zn", "4e", 0, 0.5156, 0.25], ["Mo", "4a", 0, 0, 0], ["F", "4e", 0, 0.8724, 0.25], ["F", "8f", 0.0311, 0.308, 0.455], ["F", "8f", 0.2424, 0.4383, 0.8503]], "relaxed_in": "r²SCAN+U (U = 2.7 eV on Mo)", "starting_structure": "a calculated one from the Alexandria database"}, "values": {"is_altermagnet": true, "largest_spin_moment_within_a_sphere_μB": 1.73, "wave_type": "d", "mean_splitting_in_the_top_1_eV_of_filled_states_eV": 0.008, "mean_splitting_in_the_bottom_1_eV_of_empty_states_eV": 0.069, "largest_splitting_in_those_filled_states_eV": 0.044, "is_clearly_below_other_sorts_of_order": false, "best_other_order_less_best_altermagnet_meV_per_magnetic_atom": -0.1}, "ground_state": {"method": "r²SCAN+U", "program": "dft", "energy_above_hull_meV_per_atom": 64, "magnetic_order": "antiferromagnetic", "kind_of_order_is_decided_in_this_method": false}, "notes_on_the_results": {"notes": ["It is an altermagnet, of d-wave type. No translation or inversion takes one spin's atoms to the other's, but a twofold rotation does. So the two spins' bands are split, with a sign that changes across two surfaces through Γ. Of the orders that were searched, the best that isn't an altermagnet lies within 0.5 meV per Mo of it, which is too close to rank. That compares the best order of each sort on the structure and k-points of the search's rougher runs, and so leaves out what each gains by relaxing. An order that alternates from cell to cell is no altermagnet. For each of the 5 distinct ways to double the cell, the one that is most like this order was also run, with no atom moved from this order's own relaxed structure. The lowest of those, which alternates across the (100) planes, lies within 0.5 meV per Mo of it, which is too close to rank. The energy that is given for the best other order counts the lowest of the doubled cells too.", "The splittings leave out spin–orbit coupling, and are between each band and the same band of the other spin at its k-point. A mean splitting is over a mesh of 1,009 k-points that is skewed to keep off the planes where symmetry allows no splitting. The largest splitting found in the top 1 eV of the filled states is 0.044 eV, between −0.56 and −0.52 eV from the valence top, at a point near k = (0.35, 0.31, 0.03). Bands are paired in order of energy, which understates a splitting where they cross. Here k is in the reciprocal axes of the conventional cell.", "The remaining notes are on the crystal's structure and ground state.", "The crystal's relaxation moved far from the starting structure.", "The magnetic order is undecided, since the lowest states are too close to rank with confidence.", "The gap depends on the order: in r²SCAN+U and on the same k-points, another state, with a net moment of 3.0 μB per formula unit, has a gap that is 0.32 eV narrower."]}, "run_times": {"this_property": ["r²SCAN+U single point with band energies, 2 runs (14 atoms, 245 k-points, bands at 252 k-points, spin-polarised): 28 to 31 s each on 16 vCPUs (AMD EPYC).", "r²SCAN+U single point, 6 runs (spin-polarised): from 13 s (14 atoms, 128 k-points) to 27 s (28 atoms, 64 k-points) on 16 vCPUs (AMD EPYC), summing to 1.9 min.", "Together these used 47 vCPU-minutes."]}}